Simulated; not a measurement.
{"formula": "Na2Cr2O7·2H2O", "space_group": "P2_1", "property": "spin–orbit splittings at the band edges", "method": {"name": "r²SCAN with spin–orbit coupling", "program": "dft", "known_error": "In our tests on 11 semiconductors with no atom heavier than tellurium, r²SCAN's split-off energies were typically 5% under the measured ones (in Carrier and Wei, arXiv:cond-mat/0403409), while its gaps are usually too narrow, and its spin splittings have had only one test against measurement (Sakano et al., arXiv:1205.3005)."}, "notes": ["The bands, and so the gap, were made self-consistent with spin–orbit coupling, with no atom moved.", "Coordinates of k are in the reciprocal axes of the conventional cell.", "The remaining notes are on the crystal's structure and ground state.", "In a chromate or an alkali metal's vanadate, the gap in r²SCAN can be too wide, as four were by 15 to 23% in our tests."], "values": {"r²SCAN_gap_without_the_coupling_eV": 3.07, "r²SCAN_gap_with_the_coupling_eV": 3.07, "valence_top_at": "Γ", "conduction_bottom_at": "Γ", "valence_spin_splitting_meV": 0, "valence_spin_splitting_coefficient_α_eV_Å": "under 0.05", "conduction_spin_splitting_meV": 0, "conduction_spin_splitting_coefficient_α_eV_Å": "under 0.05"}, "structure": {"cell": {"a": 6.055, "b": 10.669, "c": 12.656, "beta": 95.05}, "sites": [["Na", "2a", 0.0365, 0, 0.2442], ["Na", "2a", 0.1076, 0.4734, 0.4694], ["Na", "2a", 0.3234, -0.0004, 0.7722], ["Na", "2a", 0.3465, 0.5121, 0.9835], ["Cr", "2a", 0.1489, 0.3192, 0.1972], ["Cr", "2a", 0.1618, 0.8178, 0.0119], ["Cr", "2a", 0.3552, 0.7621, 0.5489], ["Cr", "2a", 0.4416, 0.31, 0.6648], ["O", "2a", -0.0013, 0.9055, 0.0732], ["O", "2a", 0.0087, 0.5985, 0.3106], ["O", "2a", 0.1065, 0.6727, 0.0319], ["O", "2a", 0.1148, 0.8479, 0.8742], ["O", "2a", 0.1194, 0.7997, 0.4905], ["O", "2a", 0.1172, 0.3352, 0.3209], ["O", "2a", 0.1349, 0.0819, 0.4201], ["O", "2a", 0.1938, 0.3368, 0.6956], ["O", "2a", 0.2184, 0.1784, 0.1725], ["O", "2a", 0.3157, 0.5894, 0.8056], ["O", "2a", 0.3226, 0.4191, 0.1563], ["O", "2a", 0.3427, 0.1197, 0.9288], ["O", "2a", 0.3818, 0.82, 0.6665], ["O", "2a", 0.3808, 0.6115, 0.5531], ["O", "2a", 0.3904, 0.913, 0.2813], ["O", "2a", 0.4187, 0.8455, 0.0478], ["O", "2a", 0.4331, 0.3243, 0.5248], ["O", "2a", 0.4808, 0.6705, 0.3012], ["H", "2a", 0.0349, 0.1856, 0.6811], ["H", "2a", 0.1137, 0.172, 0.4167], ["H", "2a", 0.151, 0.6042, 0.2814], ["H", "2a", 0.197, 0.1311, 0.9542], ["H", "2a", 0.295, 0.0717, 0.4271], ["H", "2a", 0.3464, 0.6755, 0.7878], ["H", "2a", 0.4049, 0.2039, 0.9281], ["H", "2a", 0.4297, 0.5421, 0.7731]], "relaxed_in": "r²SCAN", "starting_structure": "a calculated one from the Materials Project"}, "ground_state": {"method": "r²SCAN", "program": "dft", "energy_above_hull_meV_per_atom": 1, "magnetic_order": "none"}, "notes_on_the_results": {"notes": ["Without the coupling, neither edge is a threefold level that lies clear of the other bands, so no split-off energy is given.", "Spins at the valence edge: the band's two branches lie within 1 meV of each other. Near the zone-boundary point k = (0, 0, 0.5) they have no splitting that is linear in k, or one with a coefficient under 0.05 eV Å.", "Spins at the conduction edge: the band's two branches lie within 1 meV of each other. Near Γ they have no splitting that is linear in k, or one with a coefficient under 0.05 eV Å. The fit gives about 0.011, which is too small to be resolved here."]}, "run_times": {"this_property": ["r²SCAN+SOC single point with band energies (68 atoms, 16 k-points, with a search for the band edges over many further k-points): 6.6 min on 16 vCPUs (AMD EPYC)."]}}